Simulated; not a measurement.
{"reaction": "[SnCl(OH)₅]²⁻ + Cl⁻ + H⁺ ⇌ [SnCl₂(OH)₄]²⁻ + H₂O", "what": "Exchange of hydroxide, oxide or water for Cl⁻, and a proton, to give Sn(IV) with 2 × chloride, at a net charge of −2", "ligand": {"name": "chloride", "as_a_neutral_molecule": "HCl", "SMILES_without_its_movable_protons,_and_with_its_donors_numbered": "[Cl-:1]"}, "about": "An equilibrium in water at 25 °C and infinite dilution, of the sort that decides what wet etches, cleans and polishes dissolve and keep in solution. A complex here has one central atom, and is given in its lowest form found, with whatever number of bound waters that has. Ions and ligands are crossed to fill series, so many of these species would really precipitate, polymerise or react further, or form too slowly to be seen, and none of that is considered.", "series": ["Exchange of hydroxide, oxide or water for Cl⁻, and a proton, to give M(IV) with 2 × chloride, at a net charge of −2", "Exchange of hydroxide, oxide or water for L, with a charge of −1, and a proton, to give Sn(IV) with 2 × L, at a net charge of −2", "Exchange of hydroxide, oxide or water for Cl⁻, and a proton, to give Sn(IV) with n × chloride, at a net charge of −2", "Exchange of hydroxide, oxide or water for Cl⁻, and a proton, to give Sn(IV) with 2 × chloride, at a net charge of q"], "method": {"solvent": "There are two models of the water, both inside a continuum. The fuller one gives each solute 12 explicit outer waters, beyond any that are bound to its centre. The other has no outer waters. The continuum has no hydrogen bonds, and hydrates small or highly charged ions too weakly, so without outer waters a reaction that neutralises charge is often too favourable by many powers of ten.", "structures": "The learned potential OrbMol-v2, with a cheap continuum and corrections from DFT, searched the number of bound waters, the donors, the protons' places, the shape and the conformation. The lowest forms were then relaxed in B3LYP-D4 by PySCF, in C-PCM water with SMD's radii, with def2-SVP on H to F, def2-TZVP on heavier atoms (less the main groups' f functions), and diffuse functions on N, chalcogens and halogens. They were ranked by their free energy in ωB97M-V, the main method, less 8 kJ/mol for each bound water, which is our estimate of its gain from outer waters. The lowest was given outer waters, as were any close second and any likely form with one or two more bound waters, which may last only among outer ones. The lowest of those was then taken, by that method and the potential's vibrations, or by DFT's own where those were in doubt. It's used in every method. The model with no outer waters uses the form from which that cluster was begun, which needn't be its own lowest. Except under its clusters, a species is described below as it is with no outer waters.", "outer_waters": "The learned potential searched about 250 arrangements of the outer waters on that form, and B3LYP-D4 relaxed the whole of the likeliest cluster in which the solute keeps its protons and ligands. Its vibrations are from one-sided differences of DFT's forces, less the potential's estimate of their anharmonic error. A solute X has the chemical potential of X(H₂O)₁₂, less that of (H₂O)₁₂ at a twelfth of the liquid's concentration. One minimum so stands for the liquid's many arrangements. Bound waters may come off as it relaxes, which leaves more than 12 outer ones, and those further ones are subtracted at water's own chemical potential. The solute's conformation isn't searched again among the waters, so it may keep an inner hydrogen bond that they would really open. A free ligand, or an ion with only water's ligands, usually has the mean of two or three independent searches. Any CCSD(T) value with outer waters is ωB97M-V's, plus what CCSD(T) changes in the reaction without them, in which each proton is for this counted as H₃O⁺ less H₂O. There is none if a species has another form among the waters.", "free_energies": "All methods share the terms for nuclear motion: a rigid rotor with B3LYP-D4's unscaled harmonic vibrations, from differences of its forces, with Grimme's free-rotor entropy for modes under about 100 cm⁻¹. Small imaginary wavenumbers, which waters' nearly free turns often give, count as real. The terms include the spin's multiplicity and the symmetry number, which for a complex and its clusters is that of its donors on the nearest ideal polyhedron, halved if it's chiral and its ligand isn't. A linear complex has the whole molecule's, if that is larger. Other forms, conformers and orbital degeneracy aren't counted. Solutes are at 1 mol/L, and water is the pure liquid.", "energies": "Final energies are single points by PySCF, in the def2-TZVPD basis with density fitting, in SMD's continuum of water at 25 °C, with SMD18's radii for Br and I and at least 2 Å for each metal. Elements past Kr have def2's scalar-relativistic core potentials, and there is no other relativity, no spin–orbit coupling and no counterpoise correction. The second continuum is C-PCM, with 1.2 times the van der Waals radii (1.32 Å for H, and at least 2.4 Å for metals) and no surface tensions. The values in a vacuum are on the same structures. There most ions with two or more negative charges don't bind their last electrons, which only the basis holds in. CCSD(T) is a composite estimate of its basis limit in a vacuum, with ωB97M-V's solvation energy added: Hartree–Fock in quadruple zeta, MP2's correlation extrapolated from triple and quadruple zeta (both by PySCF), and Psi4's DLPNO-CCSD(T) less its local MP2 in triple zeta, with its normal cut-offs, but for a tight one on pairs and looser ones on triples. The bases are jun-cc-pV(n+d)Z for H, B to F and Al to Cl, cc-pwCVnZ for the d block, and aug-cc-pwCVnZ less its highest diffuse shell for the heavier p block, with core potentials from Cu on. The d block's outer cores and the heavier p block's d shells are correlated, and other cores are frozen. On 14 small reactions of ours, the local approximation was 0.014 eV (0.6% of their mean size) from canonical CCSD(T) on average, and at most 0.04 eV (3%), and bound every complex a little too weakly.", "water": "With outer waters, a water molecule's chemical potential is the step from (H₂O)₁₂ to (H₂O)₁₃, by the means of about 16 searches of each. Without them, it's that of one molecule in the continuum, at 55.34 mol/L.", "protons": "With outer waters, the proton's chemical potential is calculated, as the step from (H₂O)₁₂ to H⁺(H₂O)₁₂. Without them it isn't calculated: its hydration free energy is −1112.5 kJ/mol, which Tissandier and colleagues derived from measurements (as given by Kelly, Cramer and Truhlar, J. Phys. Chem. B 111, 408).", "properties": "Charges, spins and Wiberg's bond orders are of ωB97M-V's orbitals in SMD, in intrinsic atomic orbitals that are built on the free atoms' Hartree–Fock orbitals. The frontier levels are that calculation's too, where the lowest empty one is often a diffuse state, and the dipole is about the centre of mass.", "tests": "Of 464 species that were searched again with twice the starts, 13 came out over 14 kJ/mol lower with outer waters, which is 2.5 powers of ten in a constant, and 13 as much higher. The largest fall was 25 kJ/mol. Of 925 searches of outer waters on ions that had several, 1 ended over 25 kJ/mol above their middle one, or the lower of two. Such a stray is left out, but wouldn't be noticed in a complex with a ligand, which nearly always has only one. In 189 reactions with no outer waters, ωB97M-V/def2-QZVPPD was 2.9 kJ/mol from the main method on average (4.2% of their free energies' mean size). In 189 reactions with no outer waters, ωB97M-V by Psi4 was 0.9 kJ/mol from the main method on average (1.3% of their free energies' mean size).", "runs": "The runs below include those on rival forms, whose warnings needn't apply to the forms that are used."}, "results": [{"model": "with 12 outer waters", "equation": "[SnCl(OH)₅]²⁻ + Cl⁻ + H⁺ ⇌ [SnCl₂(OH)₄]²⁻ + H₂O", "known_error": "We found too few measured constants of this sort to check it. As a rough guide, this is the check of our binding constants. Against 553 binding constants that were measured, or follow from measured constants, ωB97M-V's values with 12 outer waters were 2.5 powers of ten off on average (50% of their mean size), with a mean error of +1.8.", "scatter": "Independent searches of one solute's outer waters scatter by about 6 kJ/mol, which here is a standard deviation of about 1.5 in the value.", "log₁₀ K of exchange": {"ωB97M-V": 3.3, "PBE0-D3(BJ)": 2.8, "r²SCAN-D4": 1.3, "CCSD(T)": 4.6}, "agreement": "The 4 methods agree in sign, and span 3.3, or 100% of ωB97M-V's value. They share the structures and the model of the water, whose errors aren't in that spread."}, {"model": "with no outer waters", "equation": "[SnCl(OH)₅]²⁻ + Cl⁻ + H⁺ ⇌ [SnCl₂(OH)₄]²⁻ + H₂O", "known_error": "We found too few measured constants of this sort to check it. As a rough guide, this is the check of our binding constants. Against 553 binding constants that were measured, or follow from measured constants, ωB97M-V's values with no outer waters were 9.3 powers of ten off on average (185% of their mean size), with a mean error of +9.3.", "log₁₀ K of exchange": {"ωB97M-V": 12.0, "PBE0-D3(BJ)": 15.6, "r²SCAN-D4": 14.1, "LC-ωPBE-D3(BJ)": 15.1, "CCSD(T)": 15.0}, "agreement": "The 5 methods agree in sign, and span 3.6, or 30% of ωB97M-V's value. They share the structures and the model of the water, whose errors aren't in that spread.", "in_another_continuum": {"ωB97M-V in C-PCM": 10.4}}], "free_energy's_parts_kJ_per_mol": {"ωB97M-V energy in a vacuum": -1519.0, "ωB97M-V SMD solvation": 294.0, "the protons' cited hydration": 1112.5, "B3LYP-D4 nuclear motion, with spin and symmetry": 44.2, "total with no outer waters": -68.4, "ωB97M-V change to the model with outer waters": 49.7, "total with 12 outer waters": -18.7}, "species": [{"species": "[SnCl(OH)₅]²⁻", "spin": "singlet", "coordination_number": 6, "shape": "octahedral", "opposite_each_other": ["Cl and OH", "OH and OH", "OH and OH"], "bonds_to_the_centre": [{"donor": "Cl", "B3LYP-D4_lengths_Å": [2.584], "ωB97M-V_bond_orders": [0.48]}, {"donor": "OH", "B3LYP-D4_lengths_Å": [2.08, 2.08, 2.08, 2.081, 2.086], "ωB97M-V_bond_orders": [0.51, 0.52, 0.52, 0.52, 0.51]}], "ωB97M-V_charges_e": {"Sn": 1.82, "Cl": -0.64, "OH, on average": -0.64}, "most_positive_proton": {"on": "O", "ωB97M-V_charge_e": 0.374, "B3LYP-D4_bond_length_Å": 0.97}, "ωB97M-V_levels_eV": {"highest filled": -9.686, "lowest empty": 0.526}, "ωB97M-V_dipole_D": 1.74, "ωB97M-V_SMD_solvation_energy_kJ_per_mol": -867.7, "CCSD_T1_diagnostic": 0.0151, "B3LYP-D4_zero_point_energy_kJ_per_mol": 167.7, "symmetry_number": 4, "searched": {"relaxations by the learned potential": 264, "constitutions ranked by DFT": 5, "forms that DFT began to relax": 5}, "its_clusters_with_outer_waters": [{"hydrogen_bonds_given_to_the_outer_waters": 4, "hydrogen_bonds_taken_from_them": 9, "ωB97M-V_charge_on_them_e": -0.63, "B3LYP-D4_bonds_to_the_centre_Å": {"Cl": [2.587], "OH": [2.061, 2.075, 2.078, 2.08, 2.091]}, "ωB97M-V_chemical_potential_less_that_with_no_outer_waters_kJ_per_mol": -29.7}]}, {"species": "Cl⁻", "spin": "singlet", "ωB97M-V_most_negative_donor's_charge_e": -1.0, "ωB97M-V_levels_eV": {"highest filled": -8.9, "lowest empty": 2.17}, "ωB97M-V_dipole_D": 0.0, "ωB97M-V_SMD_solvation_energy_kJ_per_mol": -269.7, "CCSD_T1_diagnostic": 0.0066, "B3LYP-D4_zero_point_energy_kJ_per_mol": 0.0, "symmetry_number": 1, "its_clusters_with_outer_waters": [{"hydrogen_bonds_given_to_the_outer_waters": 0, "hydrogen_bonds_taken_from_them": 4, "ωB97M-V_charge_on_them_e": -0.25, "ωB97M-V_chemical_potential_less_that_with_no_outer_waters_kJ_per_mol": -32.2}, {"hydrogen_bonds_given_to_the_outer_waters": 0, "hydrogen_bonds_taken_from_them": 4, "ωB97M-V_charge_on_them_e": -0.27, "ωB97M-V_chemical_potential_less_that_with_no_outer_waters_kJ_per_mol": -30.5}, {"hydrogen_bonds_given_to_the_outer_waters": 0, "hydrogen_bonds_taken_from_them": 4, "ωB97M-V_charge_on_them_e": -0.26, "ωB97M-V_chemical_potential_less_that_with_no_outer_waters_kJ_per_mol": -31.9}]}, {"species": "[SnCl₂(OH)₄]²⁻", "spin": "singlet", "coordination_number": 6, "shape": "octahedral", "opposite_each_other": ["Cl and OH", "Cl and OH", "OH and OH"], "bonds_to_the_centre": [{"donor": "Cl", "B3LYP-D4_lengths_Å": [2.571, 2.573], "ωB97M-V_bond_orders": [0.5, 0.5]}, {"donor": "OH", "B3LYP-D4_lengths_Å": [2.061, 2.062, 2.068, 2.069], "ωB97M-V_bond_orders": [0.53, 0.54, 0.54, 0.52]}], "ωB97M-V_charges_e": {"Sn": 1.72, "Cl, on average": -0.62, "OH, on average": -0.62}, "most_positive_proton": {"on": "O", "ωB97M-V_charge_e": 0.377, "B3LYP-D4_bond_length_Å": 0.969}, "ωB97M-V_levels_eV": {"highest filled": -9.699, "lowest empty": 0.423}, "ωB97M-V_dipole_D": 3.25, "ωB97M-V_SMD_solvation_energy_kJ_per_mol": -812.6, "CCSD_T1_diagnostic": 0.0143, "B3LYP-D4_zero_point_energy_kJ_per_mol": 138.2, "symmetry_number": 2, "searched": {"relaxations by the learned potential": 264, "constitutions ranked by DFT": 6, "forms that DFT began to relax": 6}, "B3LYP-D4_harmonic_wavenumbers_cm⁻¹": "100 109 121 147 151 163 172 195 196 214 216 223 226 236 258 447 478 504 514 792 802 832 838 3782 3793 3794 3803", "B3LYP-D4_atoms_Å": "Sn 0.000 0.000 0.000; Cl 0.228 1.139 2.296; Cl -2.391 -0.716 0.616; O 1.861 0.766 -0.483; O -0.879 1.676 -0.832; O -0.034 -1.068 -1.762; O 0.750 -1.716 0.863; H 2.178 1.319 0.246; H -1.834 1.625 -0.673; H -0.477 -0.544 -2.446; H 0.824 -1.575 1.819", "its_clusters_with_outer_waters": [{"hydrogen_bonds_given_to_the_outer_waters": 4, "hydrogen_bonds_taken_from_them": 9, "ωB97M-V_charge_on_them_e": -0.53, "B3LYP-D4_bonds_to_the_centre_Å": {"Cl": [2.552, 2.553], "OH": [2.062, 2.063, 2.071, 2.086]}, "ωB97M-V_chemical_potential_less_that_with_no_outer_waters_kJ_per_mol": -13.5}], "the_first_cluster's_B3LYP-D4_atoms_Å": "Sn 0.000 0.000 0.000; Cl 0.894 1.122 2.111; Cl -2.344 0.220 0.987; O 1.908 -0.121 -0.771; O -0.229 1.878 -0.878; O -0.812 -0.940 -1.657; O 0.182 -1.861 0.871; H 2.247 0.767 -0.983; H -0.731 2.490 -0.301; H -1.119 -0.267 -2.297; H 0.809 -1.836 1.621; O -1.899 3.388 0.932; H -2.193 2.484 1.164; H -1.359 3.667 1.688; O 2.243 2.769 -1.448; H 2.582 3.229 -0.666; H 1.300 2.546 -1.223; O 3.597 -1.952 0.194; H 3.037 -1.208 -0.168; H 3.083 -2.740 -0.083; O -1.626 -4.695 -2.744; H -2.171 -3.999 -2.280; H -2.195 -5.075 -3.430; O -1.803 -3.702 1.110; H -1.382 -4.481 0.683; H -1.095 -3.007 1.087; O 1.458 -1.927 -5.352; H 1.773 -2.701 -5.842; H 1.110 -2.295 -4.502; O 1.526 -3.763 -0.543; H 1.311 -3.510 -1.471; H 1.015 -3.090 -0.019; O 2.465 -1.673 2.717; H 2.220 -0.729 2.728; H 2.958 -1.782 1.866; O -2.804 -2.744 -1.315; H -2.120 -2.033 -1.444; H -2.590 -3.094 -0.419; O -1.474 1.424 -3.216; H -2.414 1.636 -3.118; H -1.053 1.720 -2.364; O 0.502 -2.872 -2.964; H -0.197 -3.555 -3.055; H 0.044 -2.118 -2.494; O -0.457 -5.714 -0.389; H 0.330 -5.119 -0.414; H -0.907 -5.525 -1.240"}], "run_times": ["a search by a learned potential (OrbMol-v2, with a cheap continuum), with single points by B3LYP-D4 in C-PCM water in PySCF, 3 runs (3 to 12 atoms): 18 to 61 s each on 8 vCPUs (AMD EPYC, Intel Xeon).", "relaxation of the likeliest forms by B3LYP-D4 in C-PCM water, in PySCF, 2 runs (11 to 12 atoms): 191 to 349 s each on 8 vCPUs (AMD EPYC).", "a search by a learned potential (OrbMol-v2, with a cheap continuum), with single points and forces by B3LYP-D4 in C-PCM water in PySCF, 2 runs (11 to 12 atoms): 79 to 92 s each on 8 vCPUs (Intel Xeon).", "relaxation of the likeliest forms by B3LYP-D4 in C-PCM water, in PySCF (3 atoms): 17 s on 4 vCPUs (AMD EPYC).", "vibrations by B3LYP-D4 in C-PCM water, in PySCF (3 atoms): 5 s on 4 vCPUs (AMD EPYC).", "def2-TZVPD single points in PySCF, in four functionals in SMD water, and in ωB97M-V also in C-PCM and a vacuum, 9 runs (1 to 12 atoms): 9 to 264 s each on 4 vCPUs (AMD EPYC).", "vibrations by B3LYP-D4 in C-PCM water, in PySCF, 2 runs (11 to 12 atoms): 96 to 149 s each on 16 vCPUs (AMD EPYC, Intel Xeon).", "a search of outer waters by a learned potential (OrbMol-v2, with a cheap continuum), 5 runs (37 to 48 atoms): 414 to 906 s each on 32 vCPUs (AMD EPYC, Intel Xeon).", "relaxation with outer waters by B3LYP-D4 in C-PCM water, in PySCF, 5 runs (37 to 48 atoms): 310 to 792 s each on 16 vCPUs (AMD EPYC, Intel Xeon).", "vibrations with outer waters by B3LYP-D4 in C-PCM water, in PySCF, 7 runs (37 to 48 atoms): 642 to 1,721 s each on 32 vCPUs (AMD EPYC).", "def2-TZVPD single points in PySCF, in three functionals in SMD water, 2 runs (47 to 48 atoms): 825 to 935 s each on 16 vCPUs (AMD EPYC, Intel Xeon).", "single point by B3LYP-D4 in C-PCM water, in PySCF (1 atoms): 11 s on 4 vCPUs (AMD EPYC).", "def2-TZVPD single points in PySCF, in three functionals in SMD water, 3 runs (37 atoms): 535 to 639 s each on 8 vCPUs (AMD EPYC, Intel Xeon)."]}